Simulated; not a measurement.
{"formula": "FeInVF6", "space_group": "C2", "property": "band gap", "method": {"name": "HSE06, without phonons or spin–orbit coupling", "program": "dft", "known_error": "In our tests on 44 magnetic insulators of 3d metals, HSE06 missed the measured gap, mostly an edge of absorption, by 0.7 eV on average, and was usually too wide."}, "notes": ["Whether the gap is direct is judged in the zone of the magnetic cell, which is twice as large as the crystal's primitive cell and folds its bands.", "Excitations within a partly filled d shell can absorb light far below this gap.", "HSE06 with spin–orbit coupling isn't set up here for magnets.", "Spin–orbit coupling, which is left out, may change this gap.", "The remaining notes are on the crystal's structure and ground state.", "r²SCAN+U can choose the wrong magnetic order, or give one to a crystal that really has none."], "values": {"band_gap_eV": 2.52, "gap_type": "indirect, but nearly direct", "least_direct_gap_eV": 2.55, "band_gap_with_spin_orbit_eV": null, "sizes_of_the_largest_moments_within_atomic_spheres_μB": {"Fe": 3.46, "V": 1.54}}, "structure": {"cell": {"a": 5.362, "b": 9.539, "c": 5.838, "beta": 90.71}, "sites": [["Fe", "2a", 0, 0, 0], ["In", "2b", 0, 0.3372, 0.5], ["V", "2a", 0, 0.6722, 0], ["F", "4c", 0.1288, 0.825, 0.8159], ["F", "4c", 0.1807, 0.5278, 0.8192], ["F", "4c", 0.2087, 0.1491, 0.8087]], "relaxed_in": "r²SCAN+U (U = 2.5 eV on Fe and 1 eV on V)", "starting_structure": "a calculated one from the Alexandria database"}, "ground_state": {"method": "r²SCAN+U", "program": "dft", "energy_above_hull_meV_per_atom": 59, "band_gap_eV": 1.45, "magnetic_order": "antiferromagnetic"}, "run_times": {"this_property": ["HSE06 single point with band energies (18 atoms, 30 k-points, bands at 4 k-points, spin-polarised): 86 s on 16 vCPUs (AMD EPYC)."]}}